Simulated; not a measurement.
{"series": "Core levels of the products of the adsorption of PhSH on the close-packed faces of bare metals", "what_changes": "the metal", "about": "These values are gathered from the members' own records, and the series may have further members that aren't given here. A pair of members is compared in the methods that have both. The methods disagree on it if two put it in opposite orders, each by more than any stated margin, and it's otherwise too close to tell if one is within that margin. Signs are counted likewise. A percentage is null where the mean size is within the margin. Agreement between methods doesn't show that they're right.", "quantities": [{"quantity": "S 2p3/2 binding energy from the Fermi level, in eV", "methods_and_checks": ["Plane-wave PAW DFT in VASP 6.6.1, as the difference of total energies with and without a core hole, corrected on a surface for the hole's periodic images. Each functional takes the same structure, which r²SCAN+rVV10 in our DFT code relaxed, mostly from a learned potential's proposal. Each element's binding energies are tied to one measured line, so the functionals' agreement on their size shows little, and it's their changes between members that test them. The runs have a frozen core, and on our test molecules r²SCAN's 2p shifts of Al, Si, P and S were on average 6 to 7% larger than all-electron PySCF's, by up to 0.6 eV, and some metals' were off by as large a share or more. A small shift whose initial- and final-state parts nearly cancel can be off by a larger one. A member with unlike atoms of an element gives the sort that its note names. Unless the quantity names an element, that atom can be of another element from one member to the next, as the one that binds comes first. Outside metals each face has its own zero, its vacuum level, so a change of binding energy between faces includes that of their potentials, and spectra wouldn't show it as it stands. Members can differ in their site and coverage, and their own records have the known errors."], "members": [{"member": "bare Co(0001)", "note": "2p3/2 of S in C6H5S, bonded to C, and to 2 Co of the surface; its sort is unchecked against measurements", "r²SCAN": 162.29, "RPBE": 162.33, "PBEsol": 162.38}, {"member": "bare Mo(110)", "note": "2p3/2 of S in C6H5S, bonded to C, and to 3 Mo of the surface; its sort is unchecked against measurements", "r²SCAN": 162.82, "RPBE": 162.85, "PBEsol": 162.91}, {"member": "bare Ru(0001)", "note": "2p3/2 of S in C6H5S, bonded to C, and to 2 Ru of the surface; its sort is unchecked against measurements", "r²SCAN": 162.4, "RPBE": 162.45, "PBEsol": 162.53}, {"member": "bare W(110)", "note": "2p3/2 of S in C6H5S, bonded to C, and to 3 W of the surface; its sort is unchecked against measurements", "r²SCAN": 163.03, "RPBE": 163.07, "PBEsol": 163.12}], "agreement": {"margin": 0.1, "all methods": {"on_each_member's_sign": {"agree": 4, "disagree": 0}, "on_each_pair's_order": {"agree": 6, "disagree": 0}}, "RPBE against r²SCAN": {"on_each_member's_sign": {"agree": 4, "disagree": 0}, "on_each_pair's_order": {"agree": 6, "disagree": 0}, "mean_difference": 0.04, "mean_absolute_difference_as_percent_of_the_mean_size": 0.0, "mean_absolute_difference_in_changes_between_members_as_percent_of_their_mean_size": 2.3}, "PBEsol against r²SCAN": {"on_each_member's_sign": {"agree": 4, "disagree": 0}, "on_each_pair's_order": {"agree": 6, "disagree": 0}, "mean_difference": 0.1, "mean_absolute_difference_as_percent_of_the_mean_size": 0.1, "mean_absolute_difference_in_changes_between_members_as_percent_of_their_mean_size": 4.5}}}, {"quantity": "shift from free PhSH's S bonded to H and C, in eV", "methods_and_checks": ["Plane-wave PAW DFT in VASP 6.6.1, as the difference of total energies with and without a core hole, corrected on a surface for the hole's periodic images. Each functional takes the same structure, which r²SCAN+rVV10 in our DFT code relaxed, mostly from a learned potential's proposal. Each element's binding energies are tied to one measured line, so the functionals' agreement on their size shows little, and it's their changes between members that test them. The runs have a frozen core, and on our test molecules r²SCAN's 2p shifts of Al, Si, P and S were on average 6 to 7% larger than all-electron PySCF's, by up to 0.6 eV, and some metals' were off by as large a share or more. A small shift whose initial- and final-state parts nearly cancel can be off by a larger one. A member with unlike atoms of an element gives the sort that its note names. Unless the quantity names an element, that atom can be of another element from one member to the next, as the one that binds comes first. Outside metals each face has its own zero, its vacuum level, so a change of binding energy between faces includes that of their potentials, and spectra wouldn't show it as it stands. Members can differ in their site and coverage, and their own records have the known errors."], "members": [{"member": "bare Co(0001)", "note": "2p3/2 of S in C6H5S, bonded to C, and to 2 Co of the surface; counted from free PhSH's S bonded to H and C; its sort is unchecked against measurements", "r²SCAN": -2.1, "RPBE": -2.24, "PBEsol": -1.96}, {"member": "bare Mo(110)", "note": "2p3/2 of S in C6H5S, bonded to C, and to 3 Mo of the surface; counted from free PhSH's S bonded to H and C; its sort is unchecked against measurements", "r²SCAN": -1.95, "RPBE": -2.06, "PBEsol": -1.78}, {"member": "bare Ru(0001)", "note": "2p3/2 of S in C6H5S, bonded to C, and to 2 Ru of the surface; counted from free PhSH's S bonded to H and C; its sort is unchecked against measurements", "r²SCAN": -1.96, "RPBE": -2.03, "PBEsol": -1.74}, {"member": "bare W(110)", "note": "2p3/2 of S in C6H5S, bonded to C, and to 3 W of the surface; counted from free PhSH's S bonded to H and C; its sort is unchecked against measurements", "r²SCAN": -1.46, "RPBE": -1.6, "PBEsol": -1.4}], "agreement": {"margin": 0.1, "all methods": {"on_each_member's_sign": {"agree": 4, "disagree": 0}, "on_each_pair's_order": {"agree": 5, "disagree": 0, "too_close_to_tell": 1}}, "RPBE against r²SCAN": {"on_each_member's_sign": {"agree": 4, "disagree": 0}, "on_each_pair's_order": {"agree": 5, "disagree": 0, "too_close_to_tell": 1}, "mean_difference": -0.115, "mean_absolute_difference_as_percent_of_the_mean_size": 6.2, "mean_absolute_difference_in_changes_between_members_as_percent_of_their_mean_size": 12.4}, "PBEsol against r²SCAN": {"on_each_member's_sign": {"agree": 4, "disagree": 0}, "on_each_pair's_order": {"agree": 5, "disagree": 0, "too_close_to_tell": 1}, "mean_difference": 0.148, "mean_absolute_difference_as_percent_of_the_mean_size": 7.9, "mean_absolute_difference_in_changes_between_members_as_percent_of_their_mean_size": 26.4}}}, {"quantity": "C 1s binding energy from the Fermi level, in eV", "methods_and_checks": ["Plane-wave PAW DFT in VASP 6.6.1, as the difference of total energies with and without a core hole, corrected on a surface for the hole's periodic images. Each functional takes the same structure, which r²SCAN+rVV10 in our DFT code relaxed, mostly from a learned potential's proposal. Each element's binding energies are tied to one measured line, so the functionals' agreement on their size shows little, and it's their changes between members that test them. The runs have a frozen core, and on our test molecules r²SCAN's 2p shifts of Al, Si, P and S were on average 6 to 7% larger than all-electron PySCF's, by up to 0.6 eV, and some metals' were off by as large a share or more. A small shift whose initial- and final-state parts nearly cancel can be off by a larger one. A member with unlike atoms of an element gives the sort that its note names. Unless the quantity names an element, that atom can be of another element from one member to the next, as the one that binds comes first. Outside metals each face has its own zero, its vacuum level, so a change of binding energy between faces includes that of their potentials, and spectra wouldn't show it as it stands. Members can differ in their site and coverage, and their own records have the known errors."], "members": [{"member": "bare Co(0001)", "note": "1s of C in C6H5S, bonded to H and 2 C, and to Co of the surface; the mean of 2 at 284.29 and 2 at 284.67 in r²SCAN; its sort is unchecked against measurements", "r²SCAN": 284.48, "RPBE": 284.48, "PBEsol": 284.55}, {"member": "bare Mo(110)", "note": "1s of C in C6H5S, bonded to H and 2 C, and to 2 Mo of the surface; its sort is unchecked against measurements", "r²SCAN": 284.52, "RPBE": 284.54, "PBEsol": 284.65}, {"member": "bare Ru(0001)", "note": "1s of C in C6H5S, bonded to H and 2 C, and to Ru of the surface; the mean of 2 at 284.20 and 2 at 284.50 in r²SCAN; its sort is unchecked against measurements", "r²SCAN": 284.35, "RPBE": 284.34, "PBEsol": 284.44}, {"member": "bare W(110)", "note": "1s of C in C6H5S, bonded to H and 2 C, and to 2 W of the surface; its sort is unchecked against measurements", "r²SCAN": 284.62, "RPBE": 284.65, "PBEsol": 284.76}], "agreement": {"margin": 0.1, "all methods": {"on_each_member's_sign": {"agree": 4, "disagree": 0}, "on_each_pair's_order": {"agree": 4, "disagree": 0, "too_close_to_tell": 2}}, "RPBE against r²SCAN": {"on_each_member's_sign": {"agree": 4, "disagree": 0}, "on_each_pair's_order": {"agree": 4, "disagree": 0, "too_close_to_tell": 2}, "mean_difference": 0.01, "mean_absolute_difference_as_percent_of_the_mean_size": 0.0, "mean_absolute_difference_in_changes_between_members_as_percent_of_their_mean_size": 16.5}, "PBEsol against r²SCAN": {"on_each_member's_sign": {"agree": 4, "disagree": 0}, "on_each_pair's_order": {"agree": 4, "disagree": 0, "too_close_to_tell": 2}, "mean_difference": 0.107, "mean_absolute_difference_as_percent_of_the_mean_size": 0.0, "mean_absolute_difference_in_changes_between_members_as_percent_of_their_mean_size": 29.4}}}, {"quantity": "shift from free PhSH's C bonded to H and 2 C, in eV", "methods_and_checks": ["Plane-wave PAW DFT in VASP 6.6.1, as the difference of total energies with and without a core hole, corrected on a surface for the hole's periodic images. Each functional takes the same structure, which r²SCAN+rVV10 in our DFT code relaxed, mostly from a learned potential's proposal. Each element's binding energies are tied to one measured line, so the functionals' agreement on their size shows little, and it's their changes between members that test them. The runs have a frozen core, and on our test molecules r²SCAN's 2p shifts of Al, Si, P and S were on average 6 to 7% larger than all-electron PySCF's, by up to 0.6 eV, and some metals' were off by as large a share or more. A small shift whose initial- and final-state parts nearly cancel can be off by a larger one. A member with unlike atoms of an element gives the sort that its note names. Unless the quantity names an element, that atom can be of another element from one member to the next, as the one that binds comes first. Outside metals each face has its own zero, its vacuum level, so a change of binding energy between faces includes that of their potentials, and spectra wouldn't show it as it stands. Members can differ in their site and coverage, and their own records have the known errors."], "members": [{"member": "bare Co(0001)", "note": "1s of C in C6H5S, bonded to H and 2 C, and to Co of the surface; the mean of 2 at -1.06 and 2 at -0.58 in r²SCAN; counted from free PhSH's C bonded to H and 2 C (the mean of 2 such atoms, at 290.37 eV in r²SCAN) and free PhSH's C bonded to H and 2 C (the mean of 2 such atoms, at 290.26 eV in r²SCAN); its sort is unchecked against measurements", "r²SCAN": -0.82, "RPBE": -0.95, "PBEsol": -0.73}, {"member": "bare Mo(110)", "note": "1s of C in C6H5S, bonded to H and 2 C, and to 2 Mo of the surface; counted from free PhSH's C bonded to H and 2 C (the one at 290.09 eV in r²SCAN, 1.39 and 1.39 Å from its heavy neighbours); its sort is unchecked against measurements", "r²SCAN": -0.94, "RPBE": -1.01, "PBEsol": -0.77}, {"member": "bare Ru(0001)", "note": "1s of C in C6H5S, bonded to H and 2 C, and to Ru of the surface; the mean of 2 at -1.12 and 2 at -0.54 in r²SCAN; counted from free PhSH's C bonded to H and 2 C (the mean of 2 such atoms, at 290.37 eV in r²SCAN) and free PhSH's C bonded to H and 2 C (the one at 290.09 eV in r²SCAN, 1.39 and 1.39 Å from its heavy neighbours); its sort is unchecked against measurements. Of its like atoms that share a line, only the one with the hole gives the shift. They differ in the gas, so a step to another member can include a change of atom.", "r²SCAN": -0.83, "RPBE": -0.91, "PBEsol": -0.69}, {"member": "bare W(110)", "note": "1s of C in C6H5S, bonded to H and 2 C, and to 2 W of the surface; counted from free PhSH's C bonded to H and 2 C (the one at 290.09 eV in r²SCAN, 1.39 and 1.39 Å from its heavy neighbours); its sort is unchecked against measurements", "r²SCAN": -0.56, "RPBE": -0.66, "PBEsol": -0.49}], "agreement": {"margin": 0.1, "all methods": {"on_each_member's_sign": {"agree": 4, "disagree": 0}, "on_each_pair's_order": {"agree": 3, "disagree": 0, "too_close_to_tell": 3}}, "RPBE against r²SCAN": {"on_each_member's_sign": {"agree": 4, "disagree": 0}, "on_each_pair's_order": {"agree": 3, "disagree": 0, "too_close_to_tell": 3}, "mean_difference": -0.095, "mean_absolute_difference_as_percent_of_the_mean_size": 12.1, "mean_absolute_difference_in_changes_between_members_as_percent_of_their_mean_size": 17.4}, "PBEsol against r²SCAN": {"on_each_member's_sign": {"agree": 4, "disagree": 0}, "on_each_pair's_order": {"agree": 3, "disagree": 0, "too_close_to_tell": 3}, "mean_difference": 0.117, "mean_absolute_difference_as_percent_of_the_mean_size": 14.9, "mean_absolute_difference_in_changes_between_members_as_percent_of_their_mean_size": 30.4}}}, {"quantity": "shift from free PhSH's C bonded to 2 C and S, in eV", "methods_and_checks": ["Plane-wave PAW DFT in VASP 6.6.1, as the difference of total energies with and without a core hole, corrected on a surface for the hole's periodic images. Each functional takes the same structure, which r²SCAN+rVV10 in our DFT code relaxed, mostly from a learned potential's proposal. Each element's binding energies are tied to one measured line, so the functionals' agreement on their size shows little, and it's their changes between members that test them. The runs have a frozen core, and on our test molecules r²SCAN's 2p shifts of Al, Si, P and S were on average 6 to 7% larger than all-electron PySCF's, by up to 0.6 eV, and some metals' were off by as large a share or more. A small shift whose initial- and final-state parts nearly cancel can be off by a larger one. A member with unlike atoms of an element gives the sort that its note names. Unless the quantity names an element, that atom can be of another element from one member to the next, as the one that binds comes first. Outside metals each face has its own zero, its vacuum level, so a change of binding energy between faces includes that of their potentials, and spectra wouldn't show it as it stands. Members can differ in their site and coverage, and their own records have the known errors."], "members": [{"member": "bare Co(0001)", "note": "1s of C in C6H5S, bonded to 2 C and S, and to Co of the surface; counted from free PhSH's C bonded to 2 C and S; its sort is unchecked against measurements", "r²SCAN": -1.49, "RPBE": -1.61, "PBEsol": -1.4}, {"member": "bare Mo(110)", "note": "1s of C in C6H5S, bonded to 2 C and S, and to Mo of the surface; counted from free PhSH's C bonded to 2 C and S; its sort is unchecked against measurements", "r²SCAN": -2.01, "RPBE": -2.09, "PBEsol": -1.88}, {"member": "bare Ru(0001)", "note": "1s of C in C6H5S, bonded to 2 C and S, and to Ru of the surface; counted from free PhSH's C bonded to 2 C and S; its sort is unchecked against measurements", "r²SCAN": -1.43, "RPBE": -1.49, "PBEsol": -1.27}, {"member": "bare W(110)", "note": "1s of C in C6H5S, bonded to 2 C and S, and to W of the surface; counted from free PhSH's C bonded to 2 C and S; its sort is unchecked against measurements", "r²SCAN": -1.86, "RPBE": -1.96, "PBEsol": -1.8}], "agreement": {"margin": 0.1, "all methods": {"on_each_member's_sign": {"agree": 4, "disagree": 0}, "on_each_pair's_order": {"agree": 4, "disagree": 0, "too_close_to_tell": 2}}, "RPBE against r²SCAN": {"on_each_member's_sign": {"agree": 4, "disagree": 0}, "on_each_pair's_order": {"agree": 5, "disagree": 0, "too_close_to_tell": 1}, "mean_difference": -0.09, "mean_absolute_difference_as_percent_of_the_mean_size": 5.3, "mean_absolute_difference_in_changes_between_members_as_percent_of_their_mean_size": 9.5}, "PBEsol against r²SCAN": {"on_each_member's_sign": {"agree": 4, "disagree": 0}, "on_each_pair's_order": {"agree": 4, "disagree": 0, "too_close_to_tell": 2}, "mean_difference": 0.11, "mean_absolute_difference_as_percent_of_the_mean_size": 6.5, "mean_absolute_difference_in_changes_between_members_as_percent_of_their_mean_size": 16.1}}}, {"quantity": "shift from the substrate's own line, of a surface atom that the species has changed, in eV", "methods_and_checks": ["Plane-wave PAW DFT in VASP 6.6.1, as the difference of total energies with and without a core hole, corrected on a surface for the hole's periodic images. Each functional takes the same structure, which r²SCAN+rVV10 in our DFT code relaxed, mostly from a learned potential's proposal. Each element's binding energies are tied to one measured line, so the functionals' agreement on their size shows little, and it's their changes between members that test them. The runs have a frozen core, and on our test molecules r²SCAN's 2p shifts of Al, Si, P and S were on average 6 to 7% larger than all-electron PySCF's, by up to 0.6 eV, and some metals' were off by as large a share or more. A small shift whose initial- and final-state parts nearly cancel can be off by a larger one. A member with unlike atoms of an element gives the sort that its note names. Unless the quantity names an element, that atom can be of another element from one member to the next, as the one that binds comes first. Outside metals each face has its own zero, its vacuum level, so a change of binding energy between faces includes that of their potentials, and spectra wouldn't show it as it stands. Members can differ in their site and coverage, and their own records have the known errors."], "members": [{"member": "bare Co(0001)", "note": "2p3/2 of surface Co bonded to 9 Co, and to C of the species; its own record has a doubt; its sort is unchecked against measurements", "r²SCAN": -0.09, "RPBE": -0.18, "PBEsol": -0.19}, {"member": "bare Mo(110)", "note": "3d5/2 of surface Mo bonded to 10 Mo, and to 3 C of the species; its sort is unchecked against measurements", "r²SCAN": -0.09, "RPBE": -0.11, "PBEsol": -0.1}, {"member": "bare Ru(0001)", "note": "3d5/2 of surface Ru bonded to 9 Ru, and to 2 C of the species; its sort is unchecked against measurements", "r²SCAN": -0.26, "RPBE": -0.23, "PBEsol": -0.22}, {"member": "bare W(110)", "note": "4f7/2 of surface W bonded to 10 W, and to C and S of the species; its sort is unchecked against measurements", "r²SCAN": 0.09, "RPBE": 0.08, "PBEsol": 0.07}], "agreement": {"margin": 0.1, "all methods": {"on_each_member's_sign": {"agree": 1, "disagree": 0, "too_close_to_tell": 3}, "on_each_pair's_order": {"agree": 4, "disagree": 0, "too_close_to_tell": 2}}, "RPBE against r²SCAN": {"on_each_member's_sign": {"agree": 1, "disagree": 0, "too_close_to_tell": 3}, "on_each_pair's_order": {"agree": 4, "disagree": 0, "too_close_to_tell": 2}, "mean_difference": -0.0225, "mean_absolute_difference_as_percent_of_the_mean_size": 28.3, "mean_absolute_difference_in_changes_between_members_as_percent_of_their_mean_size": 35.2}, "PBEsol against r²SCAN": {"on_each_member's_sign": {"agree": 1, "disagree": 0, "too_close_to_tell": 3}, "on_each_pair's_order": {"agree": 4, "disagree": 0, "too_close_to_tell": 2}, "mean_difference": -0.0225, "mean_absolute_difference_as_percent_of_the_mean_size": 32.1, "mean_absolute_difference_in_changes_between_members_as_percent_of_their_mean_size": 41.0}}}]}